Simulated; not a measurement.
{"formula": "ZrTa2B4", "space_group": "Immm", "property": "plasma frequency and Fermi velocity", "method": {"name": "r²SCAN", "program": "The DFT code and BoltzTraP2 26.3.1", "known_error": "In our tests on 28 metals, its plasma frequencies missed the measured ones by 13% in the median and were mostly too high, most of all in the magnets Fe and FeSn, at 1.7 and 2.6 times the measured."}, "notes": ["BoltzTraP2 interpolated the bands from 3480 irreducible k-points. The sums over the Fermi surface are at 300 K, without spin–orbit coupling. The plasma frequency is Drude's, unscreened. All electrons are taken to have one mean free path λ, which isn't calculated. Correlations that make electrons heavier are left out."], "structure": {"cell": {"a": 3.162, "b": 3.373, "c": 14.168}, "sites": [["Zr", "2a", 0, 0, 0], ["Ta", "4j", 0.5, 0, 0.1865], ["B", "4i", 0, 0, 0.4341], ["B", "4j", 0.5, 0, 0.3647]], "relaxed_in": "r²SCAN", "starting_structure": "a calculated one from the Alexandria database"}, "values": {"plasma_frequency_eV": 4.06, "rms_fermi_velocity_1e5_m_per_s": 7.06, "resistivity_times_mean_free_path_1e-16_ohm_m2": 22.5, "lowest_plasma_frequency_eV": 3.9, "highest_plasma_frequency_eV": 4.37, "resistivity_times_mean_free_path_along_best_axis_1e-16_ohm_m2": 19.0, "resistivity_times_mean_free_path_along_worst_axis_1e-16_ohm_m2": 25.4}, "ground_state": {"method": "r²SCAN", "program": "dft", "energy_above_hull_meV_per_atom": 28, "magnetic_order": "none"}, "notes_on_the_results": {"notes": ["The plasma frequency is 4.37 eV along a, 3.90 along c and 3.90 along b, with a root mean square of 4.06. On their own k-mesh, these sums have 0.14 states per eV and atom at the Fermi level.", "The resistivity times λ is 19.0 × 10⁻¹⁶ Ω m² along a, 24.2 along b and 25.4 along c, with a harmonic mean of 22.5."]}, "run_times": {"this_property": ["r²SCAN single point with band energies, 4 runs (7 atoms, 640 k-points): from 13 s (bands at 192 k-points) to 18 s (bands at 320 k-points) on 4 vCPUs (AMD EPYC), summing to 63 s.", "r²SCAN single point with band energies, 4 runs (7 atoms, 640 k-points): from 8 s (bands at 484 k-points) to 14 s (bands at 1,740 k-points) on 16 vCPUs (AMD EPYC), summing to 45 s.", "BoltzTraP2, band interpolation and Boltzmann transport, 3 runs (7 atoms, 4 bands): from 10 s (192 irreducible k-points) to 13 s (1,163 irreducible k-points) on 4 vCPUs (Intel Xeon), summing to 33 s.", "BoltzTraP2, band interpolation and Boltzmann transport (7 atoms, 4 bands, 3,480 irreducible k-points): 43 s on 32 vCPUs (AMD EPYC).", "Together these used 41 vCPU-minutes."]}}